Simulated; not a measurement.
{"formula": "NaBiCoF6", "space_group": "P-31c", "property": "band gap", "method": {"name": "HSE06, without phonons or spin–orbit coupling, but for the values that name the coupling", "program": "dft", "known_error": "In our tests on 44 magnetic insulators of 3d metals, HSE06 missed the measured gap, mostly an edge of absorption, by 0.7 eV on average, and was usually too wide."}, "notes": ["Whether the gap is direct is judged in the zone of the magnetic cell, which is twice as large as the crystal's primitive cell and folds its bands.", "Excitations within a partly filled d shell can absorb light far below this gap.", "That is with the moments along c, and is only an estimate, since a magnet's band edges may be other states in the two methods.", "The remaining notes are on the crystal's structure and ground state.", "r²SCAN+U can choose the wrong magnetic order, or give one to a crystal that really has none."], "caution": "The crystal's structure or ground state is in some doubt; see the notes after the results.", "structure": {"cell": {"a": 5.501, "c": 9.769}, "sites": [["Na", "2c", "1/3", "2/3", 0.25], ["Bi", "2b", 0, 0, 0], ["Co", "2d", "2/3", "1/3", 0.25], ["F", "12i", 0.0282, 0.354, 0.6335]], "relaxed_in": "r²SCAN+U (U = 2.3 eV on Co)", "starting_structure": "a calculated one from the Alexandria database"}, "values": {"band_gap_eV": 4.96, "gap_type": "indirect", "least_direct_gap_eV": 4.99, "band_gap_with_spin_orbit_eV": 4.44, "sizes_of_the_largest_moments_within_atomic_spheres_μB": {"Co": 2.66}}, "ground_state": {"method": "r²SCAN+U", "program": "dft", "energy_above_hull_meV_per_atom": 43, "band_gap_eV": 4.01, "band_gap_with_spin_orbit_eV": 3.49, "magnetic_order": "antiferromagnetic"}, "notes_on_the_results": {"notes": ["The gap with spin–orbit coupling is HSE06's, less the 0.52 eV that the coupling takes from the gap in r²SCAN+U on this structure.", "The remaining notes are on the crystal's structure and ground state.", "The ground state's band edges weren't searched for again with spin–orbit coupling, so its gap with that may be too wide."]}, "run_times": {"this_property": ["HSE06 single point with band energies (36 atoms, 12 k-points, bands at 10 k-points, spin-polarised): 3.9 min on 16 vCPUs (Intel Xeon)."]}}